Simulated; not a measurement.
{"formula": "ZnCO3", "space_group": "R-3c", "property": "the thermal expansion, the Grüneisen parameter, and the volume and bulk modulus when warm", "method": {"name": "quasi-harmonic phonons, starting from the crystal as relaxed in r²SCAN", "program": "The DFT code; the learned potential PET-OMAD; the learned potential PET-MAD; the learned potential PET-OMat", "settings": {"functional": "PBEsol", "axes": false}, "run_in": "PBEsol", "by_quantity": ["bulk modulus: PBEsol, Reuss's bound at 300 K, on the crystal relaxed again in that", "Grüneisen parameter: PBEsol, quasi-harmonic to first order, at 300 K, on the crystal relaxed again in that", "heat capacity: PBEsol, quasi-harmonic to first order, at constant pressure, with the electrons' part, if any, at 300 K, on the crystal relaxed again in that", "linear thermal expansion: PBEsol, quasi-harmonic to first order, at 300 K, on the crystal relaxed again in that; a mean over directions", "mean linear thermal expansion: PBEsol, quasi-harmonic to first order, on the crystal relaxed again in that; a mean over directions"], "in_general": "Phonons at a few wavevectors are calculated with the crystal pulled and pushed, after relaxing it in the chosen functional. Grüneisen's relation gives the expansion, at the volume of 0 K. Further anharmonicity and magnetic disorder are left out. For 50 simple crystals at 300 K, PBEsol and r²SCAN were typically 5–10% off measurement, and one time in ten a quarter off (Adachi, 2009; Corruccini and Gniewek, 1961; others). The DFT code gives the forces and stresses. Our own scripts take the compliance and the phonons by finite differences, and sum over the modes. Learned potentials, on structures that they relaxed, usually guide the choice of wavevectors and swelling.", "caveats": ["Learned potentials only chose its wavevectors and screened its stability.", "Here the full approximation takes each frequency as a straight line in the strain. In our test on seven cubic crystals, a fifth to a third of its rise over the first-order value came from that simplification.", "This first-order formula was chosen here over the full quasi-harmonic one because it matched measured expansions better, and this crystal may have been among those compared."]}, "caution": "Some of these results are doubtful; see the notes after them.", "values": {"mean_linear_thermal_expansion_at_300_K_by_PBEsol_in_10⁻⁶/K": 11.4, "mean_linear_thermal_expansion_from_300_to_1000_K_by_PBEsol_in_10⁻⁶/K": 12.9, "mean_Grüneisen_parameter_at_300_K_by_PBEsol": 1.47, "thermal_pressure_coefficient_at_300_K_by_PBEsol_in_MPa/K": 4.09, "Reuss_bulk_modulus_at_300_K_by_PBEsol_in_GPa": "116.8 (and 125.2 at 0 K without vibrations)", "heat_capacity_at_constant_pressure_at_300_K_by_PBEsol_in_J/(K·mol_of_atoms)": 16.0, "volume_at_300_K_with_vibrations_by_PBEsol_in_Å³_per_atom": "9.46 (and 9.31 without them)", "mean_linear_thermal_expansion_at_300_K_in_the_full_quasi-harmonic_approximation_by_PBEsol_in_10⁻⁶/K": 12.0, "share_of_the_positive_part_of_the_expansion_at_300_K_that_modes_with_a_negative_Grüneisen_parameter_cancel_by_PBEsol_in_%": 0}, "structure": {"cell": {"a": 4.651, "c": 14.962}, "sites": [["Zn", "6b", 0, 0, 0], ["C", "6a", 0, 0, 0.25], ["O", "18e", 0.2763, 0, 0.25]], "relaxed_in": "r²SCAN", "starting_structure": "a measured one from the Crystallography Open Database"}, "notes_on_the_results": {"notes": ["Thermal expansion, quasi-harmonic to first order, in the DFT code with PBEsol, after relaxing the crystal again in that method, to 9.31 Å³ per atom. The phonons are frozen waves at one special wavevector, in a supercell of 20 atoms, with the crystal pulled and pushed by up to 0.8%. The wavevectors were chosen by the learned potentials PET-OMAD and PET-MAD, which give 10.7 and 12.2 × 10⁻⁶/K for the mean coefficient, on structures that the potentials relaxed and DFT didn't. In our tests such a set typically missed a denser one's mean coefficient by 1%, and one time in ten by 4%.", "At 300 K the mean linear coefficient is 11.4 × 10⁻⁶/K. The mean coefficient is 5.5 at 100 K, 9.8 at 200 K, 12.1 at 400 K, 12.6 at 500 K, 13.1 at 700 K, 13.5 at 1000 K and 13.6 at 1300 K, and averages 12.9 from 300 to 1000 K. The modes and the stiffness are kept as at 0 K, so a real crystal's coefficient usually rises further when hot.", "At 300 K the coefficient is the mean Grüneisen parameter, 1.47, times the heat capacity, 2.79 J/(K cm³), over three times the bulk modulus, 120.1 GPa by Reuss's bound, all at the volume that zero-point motion gives at 0 K. The first two multiply to the thermal pressure coefficient, by which the pressure rises at fixed volume: 4.09 MPa/K. The full quasi-harmonic approximation, which lets the crystal soften as it swells, gives 12.0 × 10⁻⁶/K, and in insulators tends to overshoot. Here the full approximation takes each frequency as a straight line in the strain. In our test on seven cubic crystals, a fifth to a third of its rise over the first-order value came from that simplification.", "The lowest third of the modes, at 165 cm⁻¹ on average and with 51% of their kinetic energy on Zn, have a Grüneisen parameter of 1.52, and add 5.9 × 10⁻⁶/K to the mean coefficient. For the middle third (380 cm⁻¹, 84% on O) those are 1.72 and 5.3, and for the highest (1097 cm⁻¹, 54% on O) 0.25 and 0.2. In our test, a finer set of wavevectors typically moved such a parameter by under 0.1, but by up to 0.4, and a frequency by up to 6%. Modes with a negative Grüneisen parameter cancel under 1% of what the rest adds.", "Zero-point motion changes the static crystal's volume by +0.98%, and warming to 300 K by a further +0.62%, which makes 9.46 Å³ per atom. That takes the bulk modulus from the static crystal's 125.2 GPa to 116.8. The heat capacity at 300 K is 15.8 J/(K·mol of atoms) at constant volume, and 16.0 at constant pressure.", "The calculated modes' frequencies follow, in cm⁻¹ at the volume of 0 K, with each one's Grüneisen parameter under an even pressure in brackets. At q = (0, 1/2, 1): 107 (0.76), 109 (1.19), 131 (1.80), 132 (1.59), 156 (1.84), 160 (1.77), 206 (1.45), 208 (1.56), 210 (1.88), 230 (1.36), 241 (1.76), 254 (1.96), 292 (1.45), 313 (2.16), 326 (2.55), 334 (1.85), 336 (1.36), 336 (2.06), 685 (0.34), 689 (0.38), 701 (0.40), 706 (0.44), 819 (−0.07), 822 (−0.06), 1072 (0.34), 1074 (0.35), 1396 (0.40), 1421 (0.39), 1452 (0.42), 1503 (0.41). Here q is in the reciprocal axes of the conventional cell.", "In DFT the crystal is stable at the wavevectors that were calculated, near the volume that zero-point motion gives it, and hasn't been tested elsewhere. It is stable throughout the zone in the learned potentials PET-OMAD, PET-MAD and PET-OMat, on structures that the potentials relaxed and DFT didn't. Left out are defects, melting and other changes of phase, and any anharmonicity beyond the modes' shift with strain."], "on_the_method": {"caveats": ["The wavevectors were chosen by the learned potentials PET-OMAD and PET-MAD, which give 10.7 and 12.2 × 10⁻⁶/K for the mean coefficient, on structures that the potentials relaxed and DFT didn't. In our tests such a set typically missed a denser one's mean coefficient by 1%, and one time in ten by 4%.", "For the middle third (380 cm⁻¹, 84% on O) those are 1.72 and 5.3, and for the highest (1097 cm⁻¹, 54% on O) 0.25 and 0.2. In our test, a finer set of wavevectors typically moved such a parameter by under 0.1, but by up to 0.4, and a frequency by up to 6%."]}}, "run_times": {"this_calculation": ["PBEsol single point, 32 runs: from 1 s (10 atoms, 100 k-points) to 10 s (20 atoms, 60 k-points) on 4 vCPUs (AMD EPYC), summing to 3.3 min.", "PBEsol relaxation (10 atoms, 100 k-points, 4 steps): 4 s on 4 vCPUs (AMD EPYC).", "The learned potential PET-OMAD, relaxation, and quasi-harmonic phonons in supercells (10-atom unit cell): 46 s on 4 vCPUs (AMD EPYC).", "The learned potential PET-MAD, relaxation, and quasi-harmonic phonons in supercells (10-atom unit cell): 70 s on 4 vCPUs (AMD EPYC).", "The learned potential PET-OMat, relaxation, and quasi-harmonic phonons in supercells (10-atom unit cell): 49 s on 4 vCPUs (AMD EPYC).", "Together these used 24 vCPU-minutes."]}}